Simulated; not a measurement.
{"formula": "K3NpO2F5", "space_group": "I4_1/amd", "property": "Mössbauer parameters", "of": {"nucleus": "237Np"}, "method": {"name": "r²SCAN", "program": "dft", "known_error": "In our tests its isomer shifts missed 6 measured ones by 6 mm/s on average, of a range of 92."}, "notes": ["The parameters are for atoms at rest. They are calculated with harder PAW data than usual. Velocities are for the γ ray of 59.54 keV. They are calculated without the U, on the structure and in the magnetic order that r²SCAN+U gave. The coupling is eQVzz, for the ground level's tabulated quadrupole moment Q of +3886 mb (Stone, IAEA, INDC(NDS)-0833, 2021).", "The isomer shift is against NpAl₂, from the density at the nucleus by a straight line that is fitted to the measured shifts of 6 sites. So few sites, of which only one is in a metal, make the known error itself unsure. The one of Np(VI) was missed by 16 mm/s when it was left out of the fit. We haven't compared this nucleus's calculated couplings with measured ones.", "Spin–orbit coupling is left out, which can move the gradients at and beside Np. In our tests it moved some heavy elements' by next to nothing, and Bi's in Bi₂Se₃ by over half.", "The gradients are those of the magnetic state, whose order, uneven filling of the orbitals or slight distortion can give a site a gradient or an asymmetry that the structure's symmetry forbids.", "The remaining notes are on the crystal's structure and ground state.", "The ground state's moments on neptunium are the spins alone, without the orbital moments that spin–orbit coupling brings. The real moments on neptunium, and their order, may be quite different, or they may vanish.", "With spin–orbit coupling a gap in r²SCAN+U is usually too narrow, so it needn't be nearer the real one than the gap without.", "r²SCAN+U can choose the wrong magnetic order, or give one to a crystal that really has none."], "caution": "The crystal's structure or ground state is in some doubt; see the notes after the results.", "values": {"sites": {"Np": {"isomer_shift_mm_per_s": -54, "quadrupole_coupling_mm_per_s": null}}}, "structure": {"origin_choice": 2, "cell": {"a": 9.174, "c": 18.073}, "sites": [["K", "4a", 0, 0.75, 0.125], ["K", "4b", 0, 0.25, 0.375], ["K", "16f", 0.2061, 0, 0], ["Np", "8e", 0, 0.25, 0.1477], ["O", "16h", 0, 0.0546, 0.6012], ["F", "8e", 0, 0.25, 0.0197], ["F", "16h", 0, 0.0182, 0.1034], ["F", "16h", 0, 0.1021, 0.2462]], "relaxed_in": "r²SCAN+U (U = 1 eV on Np)", "starting_structure": "a calculated one from the Materials Project"}, "ground_state": {"method": "r²SCAN+U", "program": "dft", "energy_above_hull_meV_per_atom": 0, "magnetic_order": "ferromagnetic", "kind_of_order_is_decided_in_this_method": false}, "notes_on_the_results": {"notes": ["At Np the calculation gives a quadrupole coupling eQVzz of +234.97 mm/s, from Vzz = +120 at right angles to c (towards a neighbouring O) and η = 0.01, with Vzz in 10²¹ V/m².", "No quadrupole coupling is given as a value, since the f shell may be partly filled, and this calculation can't be relied on for which of its orbitals are filled.", "No hyperfine field is given, since at Np it usually comes mostly from the 5f electrons' orbital moment, which needs spin–orbit coupling.", "The remaining notes are on the crystal's structure and ground state.", "The magnetic order is undecided, since the lowest states are too close to rank with confidence.", "The electrons with a U may settle in several states, and this is the lowest that a search found in this cell.", "The ground state's band edges weren't searched for again with spin–orbit coupling, so its gap with that may be too wide."]}, "run_times": {"this_property": ["r²SCAN single point, 2 runs (44 atoms, spin-polarised): 31 s (16 k-points) and 62 s (75 k-points) on 16 vCPUs (AMD EPYC).", "r²SCAN single point with electric field gradients (44 atoms, 75 k-points, spin-polarised, 800 eV cutoff): 2.8 min on 16 vCPUs (AMD EPYC).", "Together these used 70 vCPU-minutes."]}}